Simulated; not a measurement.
{"formula": "Ba2SnTe2Se2", "space_group": "P2_1/m", "property": "Mössbauer parameters", "of": {"nucleus": "119Sn"}, "method": {"name": "r²SCAN+rVV10", "program": "dft", "known_error": "In our tests its isomer shifts missed 27 measured ones by 0.12 mm/s on average, and its splittings were typically a quarter off, and too large for tin(II)."}, "notes": ["The parameters are for atoms at rest. Velocities are for the γ ray of 23.87 keV. The splitting has the sign of eQVzz, for the excited level's tabulated quadrupole moment Q of −132 mb (Stone, IAEA, INDC(NDS)-0833, 2021).", "The isomer shift is against CaSnO₃ or SnO₂, from the density at the nucleus by a straight line that is fitted to the measured shifts of 27 sites. How well it ranks similar crystals hasn't been tested.", "Spin–orbit coupling is left out, which can move the gradients at and beside Sn and Te. In our tests it moved some heavy elements' by next to nothing, and Bi's in Bi₂Se₃ by over half.", "The remaining notes are on the crystal's structure and ground state.", "Without spin–orbit coupling, a narrow gap in r²SCAN+rVV10 of a compound of Sb, Te, Hg or Tl can be too wide as well as too narrow.", "With spin–orbit coupling a gap in r²SCAN+rVV10 is usually too narrow, so it needn't be nearer the real one than the gap without."], "values": {"sites": {"Sn": {"isomer_shift_mm_per_s": 1.6, "quadrupole_splitting_mm_per_s": 0.16, "Vzz_1e21_V_per_m2": -1.93, "asymmetry": 0.36, "Vzz_axis": "at 49° to its shortest bond (to Se)"}}}, "structure": {"cell": {"a": 7.681, "b": 7.309, "c": 9.209, "beta": 107.44}, "sites": [["Ba", "2e", 0.2125, 0.25, 0.0498], ["Ba", "2e", 0.226, 0.25, 0.5604], ["Sn", "2e", 0.7702, 0.25, 0.6898], ["Te", "2e", 0.5894, 0.25, 0.3868], ["Te", "2e", 0.6021, 0.25, 0.9112], ["Se", "4f", 0.0012, 0.0105, 0.2528]], "relaxed_in": "r²SCAN+rVV10", "starting_structure": "a guess, made by putting other elements into another crystal's structure, and relaxing or resizing it with learned potentials"}, "ground_state": {"method": "r²SCAN+rVV10", "program": "dft", "energy_above_hull_meV_per_atom": 0, "magnetic_order": "none"}, "notes_on_the_results": {"notes": ["By Löwdin's projections, Sn's valence shell holds 1.25 s and 2.23 p electrons, of which the p orbital along the axis of Vzz holds 0.75 electrons, and the two across it 0.74 each on average. These counts move charge from anions to cations, so they compare only between sites with like neighbours, and to about 0.03 electron. In our tests an imbalance of under 0.2 electron followed the gradient poorly. In a few test crystals an s electron was worth about +3.6 mm/s of shift, and a p electron −0.4."]}, "run_times": {"this_property": ["r²SCAN+rVV10 single point with electric field gradients (14 atoms, 90 k-points): 17 s on 16 vCPUs (AMD EPYC).", "r²SCAN+rVV10 single point (14 atoms, 90 k-points): 21 s on 16 vCPUs (AMD EPYC).", "Together these used 10 vCPU-minutes."]}}